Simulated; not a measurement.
{"formula": "CsKH4", "space_group": "P1", "property": "electric field gradients and quadrupole couplings", "method": {"name": "r²SCAN", "program": "dft", "known_error": "In our tests on 74 crystals, 83 quadrupole couplings of various elements lay typically 10% from the measured ones, and within 25% four times in five, though small ones can be far off."}, "notes": ["The gradients are for atoms at rest. Vzz is the tensor's principal value of largest size. A coupling is the size of eQVzz/h, for the isotope's tabulated quadrupole moment Q (Stone, IAEA, INDC(NDS)-0833, 2021). A site's number counts its element's sites in the structure's order.", "Our tests had no ²H.", "The remaining notes are on the crystal's structure and ground state.", "The gap in r²SCAN is typically 20 to 30% too narrow, by our tests."], "caution": "Some of these results are doubtful; see the notes after them.", "structure": {"cell": {"a": 4.534, "b": 7.635, "c": 8.193, "alpha": 103.53, "beta": 106.74, "gamma": 90.54}, "sites": [["Cs", "1a", 0, 0, 0], ["Cs", "1a", 0.2652, 0.8386, 0.4951], ["K", "1a", 0.3377, 0.3968, 0.5949], ["K", "1a", 0.5739, 0.4747, 0.1307], ["H", "1a", 0.1408, 0.39, 0.2594], ["H", "1a", 0.2621, 0.6794, 0.8238], ["H", "1a", 0.4249, 0.7044, 0.8878], ["H", "1a", 0.4165, 0.1862, 0.8211], ["H", "1a", 0.6288, 0.8505, 0.2255], ["H", "1a", 0.7515, 0.1079, 0.4545], ["H", "1a", 0.8088, 0.1578, 0.5506], ["H", "1a", 0.8485, 0.6243, 0.6427]], "relaxed_in": "r²SCAN", "starting_structure": "a calculated one from the Alexandria database"}, "values": {"sites": {"Cs1": {"Vzz_1e21_V_per_m2": 3.38, "asymmetry": 0.52, "isotope": "133Cs", "quadrupole_coupling_size_MHz": 0.281, "highest_NQR_line_MHz": 0.058}, "Cs2": {"Vzz_1e21_V_per_m2": 5.05, "asymmetry": 0.67, "isotope": "133Cs", "quadrupole_coupling_size_MHz": 0.419, "highest_NQR_line_MHz": 0.085}, "K1": {"Vzz_1e21_V_per_m2": -2.59, "asymmetry": 0.85, "Vzz_axis": "at 74° to the line to its nearest atom, an H", "isotope": "39K", "quadrupole_coupling_size_MHz": 3.78, "highest_NQR_line_MHz": 2.1}, "K2": {"Vzz_1e21_V_per_m2": 1.74, "asymmetry": 0.44, "Vzz_axis": "at 60° to the line to its nearest atom, an H", "isotope": "39K", "quadrupole_coupling_size_MHz": 2.53, "highest_NQR_line_MHz": 1.31}, "H1": {"Vzz_1e21_V_per_m2": -0.074, "asymmetry": 0.11, "isotope": "2H", "quadrupole_coupling_size_MHz": 0.0051, "highest_NQR_line_MHz": 0.004}, "H2": {"Vzz_1e21_V_per_m2": 2.48, "asymmetry": 0.05, "isotope": "2H", "quadrupole_coupling_size_MHz": 0.171, "highest_NQR_line_MHz": 0.13}, "H3": {"Vzz_1e21_V_per_m2": 2.84, "asymmetry": 0.04, "isotope": "2H", "quadrupole_coupling_size_MHz": 0.196, "highest_NQR_line_MHz": 0.149}, "H4": {"Vzz_1e21_V_per_m2": -0.063, "asymmetry": 0.77, "isotope": "2H", "quadrupole_coupling_size_MHz": 0.0043, "highest_NQR_line_MHz": 0.0041}, "H5": {"Vzz_1e21_V_per_m2": 0.008, "asymmetry": 0.38, "isotope": "2H", "quadrupole_coupling_size_MHz": 0.0005, "highest_NQR_line_MHz": 0.0005}, "H6": {"Vzz_1e21_V_per_m2": 2.78, "asymmetry": 0.03, "isotope": "2H", "quadrupole_coupling_size_MHz": 0.192, "highest_NQR_line_MHz": 0.145}, "H7": {"Vzz_1e21_V_per_m2": 2.94, "asymmetry": 0.01, "isotope": "2H", "quadrupole_coupling_size_MHz": 0.203, "highest_NQR_line_MHz": 0.153}, "H8": {"Vzz_1e21_V_per_m2": 0.075, "asymmetry": 0.73, "isotope": "2H", "quadrupole_coupling_size_MHz": 0.0052, "highest_NQR_line_MHz": 0.0048}}}, "ground_state": {"method": "r²SCAN", "program": "dft", "energy_above_hull_meV_per_atom": 47, "magnetic_order": "none"}, "notes_on_the_results": {"notes": ["Where the asymmetry is near 1, Vzz's sign and axis say little."]}, "run_times": {"this_property": ["r²SCAN single point with electric field gradients (12 atoms, 168 k-points): 11 s on 16 vCPUs (Intel Xeon)."]}}